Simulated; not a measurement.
{"material": "amorphous SiO₂/largely crystalline HfO₂ with an oxide layer of 75% Sr and 25% Ge", "family": "dipole layers between amorphous silica and largely crystalline hafnia", "design": {"dopant": "Ge", "codopant": "Sr", "share": 75}, "added_cations_1e14_per_cm2": {"Ge": 1.81, "Sr": 5.44}, "method": "Learned potentials made this structure. NEP89 quenched the two films, and PET-MAD relaxed them, and then, with every mass set to 25 u, melted the middle of the stack at 5000 K, held it at 3200 K for 4.5 ps, cooled it to 1400 K in 9 ps and then to 100 K, and relaxed it. r²SCAN at 500 eV (PAW, Γ point, dipole correction) then relaxed it for up to 12 steps, towards 0.12 eV/Å. Atoms tagged 0 stayed where the potentials put them, and those tagged 2 moved as one body. The undoped stacks' and crystalline oxides' values were calculated beforehand in the DFT code, with the same PAW files. A threshold shift is the vacuum step of a blank, which is the same stack with a layer of HfO₂, less this stack's.", "check_against_measurements": "This method missed its check: for six elements, differences between mean shifts were 0.32 V off, where 0.25 was allowed and predicting no change gives 0.44. That supports a large change's direction, and not its size. The other quantities are unchecked. No measured shift was compared for Ge. Measured with Sr alone, in other stacks: the most negative of five caps of unknown dose (Kirsch et al., Applied Physics Letters, 2008), whose shifts were 0.25 to 0.6 V in size (Sivasubramani et al., VLSI Symposium 2007).", "limits": "There is no silicon channel, gate metal or fixed charge, and the layer was put at the interface by hand. The potentials have no explicit long-range electrostatics. PET-MAD's energies favour large dipoles more than r²SCAN's do, so it probably exaggerates differences between layers. The slab's free faces can set its gap. The melt's height is fixed by an assumed volume for each oxide, which the added thickness mostly repeats.", "note": "This is one small glass. Its step scatters from glass to glass by 0.6 to 1.2 V, depending on the layer, so only the mean of many is a prediction. A state's shares are as the DFT code divides it among the atoms, and another division would give other shares.", "zero_of_the_shifts": "The blank only adds HfO₂ to HfO₂, which should shift nothing, yet its vacuum step lies 0.26 ± 0.05 V from that of the stack with no layer, for an unknown cause. So the zero of these shifts is unsure by about that much, and those from the blank were mostly more negative than the measured ones.", "threshold_shift_of_all_cells_V": {"mean": -0.923, "standard_error": 0.083, "cells": 128, "mean_from_the_stack_with_no_layer": -0.659}, "r2SCAN": {"vacuum_step_hafnia_less_silica_eV": -2.478, "slab_gap_eV": 2.5, "highest_filled_state_shares": {"O": 0.94, "Si": 0.05, "Hf": 0.0, "Sr": 0.0, "Ge": 0.0}, "lowest_empty_state_shares": {"O": 0.52, "Si": 0.0, "Hf": 0.21, "Sr": 0.03, "Ge": 0.23}, "threshold_shift_V": 1.089, "largest_force_left_eV_per_angstrom": 0.043, "dopants": {"Ge": {"effective_coordination_number": 4.27, "oxygen_bond_angstrom": 1.801, "share_of_its_oxygens_on_Si": 0.11, "share_of_its_oxygens_on_Hf": 0.89}, "Sr": {"effective_coordination_number": 4.98, "oxygen_bond_angstrom": 2.521, "share_of_its_oxygens_on_Si": 0.46, "share_of_its_oxygens_on_Hf": 0.67}}, "Si_O_Si_bridges": 42, "oxygens_on_one_Si": 12, "O_O_bonds": 0}, "structure_from_the_learned_potentials": {"cell_angstrom": [10.5, 10.5, 29.0], "elements": "O O O Si O O Si Si O O O O O O Si O O Si Si O O O Si O O Si Si Si Si O O O Si Si O O O O O O O O O Si O Si O O O O O O Si Si Si O Si O Si O Si O O Si O Si Si O O O O O O O Hf O O O Hf O O O Hf O O O O Hf Hf Hf O Hf Hf Hf O Hf Hf O Hf O Hf Hf O O O Hf Hf O O O O O Hf O O O Hf O O O Hf Hf O Hf O Hf Hf O O O O O O O O O Hf O O O O O O O Sr O Sr O Sr Sr O O O O O Sr Sr Ge Ge O O O", "tags": "001010111011001110000110000011110101011110001100110011000111111100001100212122211211121222112121112111212212211112122212222121111112221122221212111111111111111111", "positions_angstrom": [[1.993, 1.491, 8.817], [4.124, 2.274, 7.42], [2.996, 7.933, 11.889], [9.264, 4.665, 5.896], [8.921, 9.159, 10.16], [5.684, 2.677, 5.389], [4.56, 10.375, 9.458], [1.874, 4.802, 15.933], [7.96, 1.04, 10.127], [8.797, 4.752, 7.45], [7.228, 8.314, 12.115], [0.638, 5.777, 9.67], [2.145, 7.383, 7.88], [10.11, 0.345, 8.572], [6.211, 4.812, 10.764], [9.043, 6.687, 11.03], [3.161, 3.573, 9.792], [0.971, 0.713, 7.81], [4.201, 2.12, 5.814], [4.209, 0.537, 5.452], [8.827, 8.846, 5.905], [1.489, 3.636, 17.004], [8.64, 10.488, 9.196], [0.707, 1.694, 6.527], [6.186, 9.282, 5.885], [2.077, 8.446, 6.648], [9.853, 7.606, 6.215], [4.667, 9.713, 6.273], [3.515, 3.772, 11.372], [5.483, 9.27, 10.382], [7.544, 4.431, 11.605], [6.613, 4.58, 9.187], [0.854, 7.152, 8.845], [8.819, 3.522, 11.227], [7.365, 2.613, 7.519], [2.54, 6.874, 14.173], [4.688, 10.034, 7.862], [3.077, 9.908, 9.994], [3.971, 7.468, 9.56], [1.218, 8.179, 10.036], [4.938, 1.29, 9.979], [10.065, 7.369, 7.842], [2.804, 2.816, 5.241], [7.881, 3.848, 8.437], [5.146, 3.795, 11.421], [8.388, 2.549, 13.964], [1.689, 9.894, 7.252], [1.978, 3.761, 7.518], [10.193, 4.36, 11.606], [5.607, 6.287, 11.085], [3.549, 8.567, 5.972], [7.71, 10.076, 7.909], [2.387, 6.607, 12.613], [10.443, 5.905, 11.13], [2.926, 2.761, 8.387], [8.186, 3.61, 5.223], [1.425, 3.113, 6.133], [7.015, 7.505, 9.523], [8.067, 7.936, 10.714], [9.441, 1.573, 14.789], [5.492, 7.628, 10.115], [8.941, 2.316, 12.329], [6.855, 2.12, 13.956], [2.811, 8.381, 10.339], [9.304, 6.249, 5.479], [7.235, 2.443, 5.897], [7.643, 9.903, 6.298], [7.726, 0.898, 5.606], [8.904, 3.405, 9.628], [1.591, 6.126, 16.894], [0.268, 4.088, 5.562], [0.856, 7.983, 5.664], [8.429, 4.774, 23.725], [1.959, 0.668, 18.703], [1.885, 3.022, 23.349], [2.019, 8.224, 19.057], [8.427, 1.275, 23.72], [0.414, 10.023, 21.964], [9.8, 8.272, 22.25], [4.404, 1.199, 20.024], [7.472, 0.971, 18.936], [0.412, 3.024, 21.962], [3.874, 6.844, 15.625], [5.725, 1.023, 16.482], [4.592, 3.353, 17.83], [3.136, 10.029, 21.766], [7.451, 8.528, 18.864], [1.886, 10.022, 23.351], [1.886, 6.521, 23.345], [7.136, 6.522, 23.353], [3.151, 0.84, 15.406], [2.9, 6.487, 19.649], [4.552, 8.274, 22.247], [3.147, 9.971, 19.566], [3.18, 8.274, 23.717], [5.615, 1.573, 18.386], [5.584, 7.935, 18.394], [5.425, 8.057, 16.443], [7.133, 3.022, 23.35], [9.962, 9.753, 17.654], [8.502, 2.788, 19.62], [8.5, 6.76, 19.597], [0.737, 1.273, 23.777], [1.525, 5.12, 19.498], [3.18, 4.772, 23.715], [9.8, 1.272, 22.25], [9.406, 5.89, 14.912], [5.989, 8.276, 23.777], [5.662, 3.021, 21.959], [4.648, 9.913, 18.134], [0.758, 6.567, 12.351], [9.24, 4.808, 19.913], [4.464, 10.025, 15.945], [3.138, 6.524, 21.761], [4.421, 8.132, 20.089], [5.664, 6.524, 21.963], [4.547, 1.272, 22.25], [0.739, 4.775, 23.775], [6.625, 6.078, 18.827], [8.388, 10.023, 21.766], [7.135, 10.023, 23.349], [9.798, 4.773, 22.25], [8.43, 8.272, 23.723], [0.023, 4.827, 18.084], [0.739, 8.27, 23.776], [0.841, 8.076, 17.161], [8.912, 10.018, 19.376], [0.794, 4.782, 14.735], [3.445, 4.796, 15.553], [9.704, 1.208, 20.179], [6.645, 3.39, 19.095], [8.386, 6.523, 21.767], [0.414, 6.522, 21.955], [5.988, 4.772, 23.774], [10.021, 6.859, 18.332], [9.602, 8.344, 20.239], [4.551, 4.772, 22.245], [5.986, 1.272, 23.776], [3.133, 3.018, 21.762], [3.179, 1.274, 23.725], [4.335, 4.876, 20.128], [8.384, 3.026, 21.765], [5.931, 9.508, 14.31], [5.666, 10.024, 21.957], [0.828, 2.855, 13.218], [7.902, 7.312, 14.551], [8.408, 9.625, 15.508], [2.924, 5.238, 11.906], [2.55, 2.915, 19.424], [0.72, 1.348, 16.724], [5.179, 6.774, 14.079], [2.799, 8.549, 16.319], [8.694, 4.137, 14.178], [9.154, 5.218, 16.652], [10.259, 7.789, 15.572], [4.639, 2.744, 14.736], [6.392, 0.809, 11.776], [5.399, 4.707, 18.717], [6.458, 7.889, 13.716], [3.055, 2.729, 12.502], [9.787, 2.94, 18.173], [4.242, 6.247, 17.996]]}, "structure_after_r2SCAN": {"cell_angstrom": [10.5, 10.5, 29.0], "elements": "O O O Si O O Si Si O O O O O O Si O O Si Si O O O Si O O Si Si Si Si O O O Si Si O O O O O O O O O Si O Si O O O O O O Si Si Si O Si O Si O Si O O Si O Si Si O O O O O O O Hf O O O Hf O O O Hf O O O O Hf Hf Hf O Hf Hf Hf O Hf Hf O Hf O Hf Hf O O O Hf Hf O O O O O Hf O O O Hf O O O Hf Hf O Hf O Hf Hf O O O O O O O O O Hf O O O O O O O Sr O Sr O Sr Sr O O O O O Sr Sr Ge Ge O O O", "tags": "001010111011001110000110000011110101011110001100110011000111111100001100212122211211121222112121112111212212211112122212222121111112221122221212111111111111111111", "positions_angstrom": [[1.993, 1.491, 8.817], [4.124, 2.274, 7.42], [3.084, 7.764, 11.831], [9.264, 4.665, 5.896], [9.035, 9.049, 10.018], [5.684, 2.677, 5.389], [4.614, 10.309, 9.467], [2.393, 4.5, 15.65], [8.005, 0.923, 10.18], [8.797, 4.752, 7.45], [7.459, 8.208, 11.992], [0.785, 5.731, 9.625], [2.145, 7.383, 7.88], [10.11, 0.345, 8.572], [6.342, 4.777, 10.811], [9.203, 6.588, 10.916], [3.282, 3.501, 9.789], [0.971, 0.713, 7.81], [4.201, 2.12, 5.814], [4.209, 0.537, 5.452], [8.827, 8.846, 5.905], [2.075, 3.302, 16.712], [8.666, 10.432, 9.178], [0.707, 1.694, 6.527], [6.186, 9.282, 5.885], [2.077, 8.446, 6.648], [9.853, 7.606, 6.215], [4.667, 9.713, 6.273], [3.699, 3.614, 11.356], [5.566, 9.162, 10.334], [7.695, 4.392, 11.629], [6.656, 4.579, 9.22], [0.854, 7.152, 8.845], [8.928, 3.441, 11.178], [7.365, 2.613, 7.519], [2.898, 6.644, 14.106], [4.688, 10.034, 7.862], [3.145, 9.798, 10.0], [4.06, 7.358, 9.506], [1.262, 8.13, 10.064], [4.991, 1.191, 10.064], [10.065, 7.369, 7.842], [2.804, 2.816, 5.241], [7.881, 3.848, 8.437], [5.313, 3.73, 11.449], [8.731, 2.278, 13.852], [1.689, 9.894, 7.252], [1.978, 3.761, 7.518], [10.327, 4.256, 11.518], [5.727, 6.254, 11.101], [3.549, 8.567, 5.972], [7.71, 10.076, 7.909], [2.547, 6.423, 12.574], [10.592, 5.8, 11.086], [2.926, 2.761, 8.387], [8.186, 3.61, 5.223], [1.425, 3.113, 6.133], [7.096, 7.394, 9.435], [8.211, 7.815, 10.567], [9.834, 1.252, 14.544], [5.582, 7.536, 10.06], [9.143, 2.185, 12.191], [7.204, 1.854, 13.9], [2.888, 8.258, 10.296], [9.304, 6.249, 5.479], [7.235, 2.443, 5.897], [7.643, 9.903, 6.298], [7.726, 0.898, 5.606], [8.919, 3.334, 9.582], [2.175, 5.799, 16.66], [0.268, 4.088, 5.562], [0.856, 7.983, 5.664], [9.114, 4.401, 23.52], [2.633, 0.315, 18.507], [2.57, 2.649, 23.144], [2.671, 7.857, 18.897], [9.112, 0.902, 23.516], [1.098, 9.65, 21.759], [10.484, 7.899, 22.045], [5.065, 0.838, 19.848], [8.131, 0.622, 18.748], [1.096, 2.651, 21.757], [4.346, 6.557, 15.467], [6.327, 0.68, 16.341], [5.244, 3.0, 17.62], [3.821, 9.656, 21.561], [8.104, 8.156, 18.655], [2.57, 9.65, 23.146], [2.57, 6.148, 23.14], [7.821, 6.149, 23.148], [3.703, 0.51, 15.32], [3.55, 6.122, 19.453], [5.236, 7.901, 22.042], [3.794, 9.594, 19.372], [3.864, 7.902, 23.512], [6.274, 1.222, 18.22], [6.229, 7.571, 18.19], [5.964, 7.714, 16.263], [7.817, 2.649, 23.145], [10.602, 9.428, 17.462], [9.17, 2.42, 19.408], [9.154, 6.397, 19.39], [1.422, 0.9, 23.572], [2.192, 4.746, 19.262], [3.865, 4.399, 23.511], [10.484, 0.9, 22.045], [9.902, 5.603, 14.739], [6.673, 7.903, 23.573], [6.346, 2.648, 21.754], [5.307, 9.548, 17.983], [0.883, 6.396, 12.385], [9.895, 4.44, 19.704], [5.045, 9.71, 15.814], [3.823, 6.151, 21.556], [5.094, 7.759, 19.899], [6.349, 6.151, 21.758], [5.232, 0.899, 22.045], [1.423, 4.402, 23.57], [7.274, 5.715, 18.607], [9.072, 9.65, 21.561], [7.82, 9.65, 23.145], [10.482, 4.4, 22.045], [9.115, 7.9, 23.518], [0.651, 4.47, 17.855], [1.424, 7.897, 23.571], [1.407, 7.747, 16.984], [9.55, 9.657, 19.178], [1.256, 4.484, 14.507], [3.963, 4.525, 15.284], [10.37, 0.838, 19.979], [7.305, 3.036, 18.896], [9.071, 6.15, 21.562], [1.099, 6.149, 21.751], [6.672, 4.4, 23.569], [10.699, 6.506, 18.183], [10.246, 7.988, 20.044], [5.235, 4.399, 22.04], [6.67, 0.899, 23.571], [3.818, 2.645, 21.558], [3.863, 0.901, 23.52], [5.012, 4.508, 19.932], [9.068, 2.653, 21.561], [6.403, 9.247, 14.214], [6.351, 9.651, 21.752], [1.05, 2.563, 12.922], [8.392, 7.041, 14.319], [8.998, 9.356, 15.246], [3.02, 5.048, 11.861], [3.211, 2.558, 19.22], [1.407, 0.968, 16.486], [5.608, 6.525, 13.913], [3.343, 8.271, 16.201], [9.079, 3.849, 14.134], [9.733, 4.948, 16.51], [10.767, 7.468, 15.433], [5.047, 2.459, 14.668], [6.489, 0.566, 11.798], [6.057, 4.349, 18.505], [6.895, 7.63, 13.59], [3.312, 2.525, 12.466], [10.446, 2.566, 17.959], [4.869, 5.886, 17.808]]}, "run_times": ["melt and quench of 2 cells with the learned potential PET-MAD, 64 runs (162 atoms): 2,434 to 6,188 s each on 4 vCPUs (AMD EPYC, Intel Xeon).", "r²SCAN relaxation, 128 runs (162 atoms): 106 to 1,242 s each on 16 vCPUs (AMD EPYC, Intel Xeon).", "HSE06 single point, 4 runs (162 atoms): 413 to 866 s each on 16 vCPUs (AMD EPYC, Intel Xeon)."]}